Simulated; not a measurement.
{"formula": "Cs2Cr2USe6", "space_group": "C2/m", "property": "effective masses", "method": {"name": "r²SCAN+rVV10 without spin–orbit coupling or phonons, as the bare bands' conductivity masses, averaged over each edge's carriers at 300 K", "program": "The DFT code and BoltzTraP2 26.3.1", "known_error": "We have no test on magnets or on bands as narrow as its holes', whose masses depend strongly on the functional, and whose real carriers often hop as small polarons."}, "notes": ["A carrier's mass is the harmonic mean over directions.", "The distance to the next band is the least at one k-point, among the states within 0.1 eV of the edge.", "The moments are held in their order, which a real crystal may have lost at 300 K. Another order, even of nearly the same energy, can halve or double a heavy mass.", "Values are capped at 50 mₑ. A heavier mass is only rough, and the interpolation's noise can make it far too light.", "In reality an actinide's 5f bands are much changed by spin–orbit coupling and by correlation, which are left out, so the figures for any edge that is made of them are only a rough guide.", "The remaining notes are on the crystal's structure and ground state.", "A partly filled 5f shell has several states in r²SCAN, and a calculation can end in one that is up to 0.1 eV per atom above the lowest, with another gap and another ranking of the magnetic orders.", "The ground state's moments on uranium are the spins alone, without the orbital moments that spin–orbit coupling brings. The real moments on uranium, and their order, may be quite different, or they may vanish.", "r²SCAN puts the filled 5f levels of uranium too high and the empty ones too low, so the real gap may be much wider than r²SCAN's.", "The ground state's band edges weren't searched for again with spin–orbit coupling, so its gap with that may be too wide. The ground state's two gaps alone don't show whether spin–orbit coupling has inverted the bands.", "With spin–orbit coupling a gap in r²SCAN+rVV10 is usually too narrow, unless the bands are inverted, so it needn't be nearer the real one than the gap without.", "r²SCAN+rVV10 can choose the wrong magnetic order, or give one to a crystal that really has none."], "caution": "Some of these results are doubtful; see the notes after them.", "values": {"electron_mass_mₑ": 1.5, "electron_masses_by_direction_mₑ": {"along b": 0.88, "along a": 1.1, "normal to the ab plane": "over 50"}, "electron_density_of_states_mass_mₑ": 2.8, "effective_density_of_conduction_states_at_300_K_per_cm3": 1.2e+20, "distance_to_the_next_conduction_band_of_its_spin_eV": 0.17, "hole_mass_mₑ": 6.0, "hole_masses_by_direction_mₑ": {"along b": 2.8, "along a": 6.7, "normal to the ab plane": "over 50"}, "hole_density_of_states_mass_mₑ": 5.2, "effective_density_of_valence_states_at_300_K_per_cm3": 3e+20, "distance_to_the_next_valence_band_of_its_spin_eV": 0.0}, "structure": {"cell": {"a": 6.642, "b": 11.573, "c": 8.699, "beta": 103.66}, "sites": [["Cs", "4g", 0, 0.1626, 0], ["Cr", "4h", 0, 0.3338, 0.5], ["U", "2c", 0, 0, 0.5], ["Se", "4i", 0.3106, 0, 0.3236], ["Se", "8j", 0.2339, 0.1793, 0.6721]], "relaxed_in": "r²SCAN+rVV10", "starting_structure": "a calculated one from the Alexandria database"}, "ground_state": {"method": "r²SCAN+rVV10", "program": "dft", "energy_above_hull_meV_per_atom": 19, "magnetic_order": "antiferromagnetic"}, "notes_on_the_results": {"notes": ["Spin–orbit coupling, which is left out, takes much of r²SCAN+rVV10's gap, so the real masses may be far from these, and even several times lighter.", "Electrons: 0.88 mₑ along b, 1.09 along a and 1000 normal to the ab plane, with a harmonic mean of 1.46. Their density-of-states mass, with all bands and valleys, is 2.80 mₑ. At the edge's own wavevector, the next band of its spin lies 0.39 eV higher. Among the states within 0.1 eV of the edge, that vertical distance falls to about 0.17 eV.", "Holes: 2.84 mₑ along b, 6.70 along a and 6700 normal to the ab plane, with a harmonic mean of 5.98. Their density-of-states mass, with all bands and valleys, is 5.17 mₑ. At the edge's own wavevector, the next band of its spin lies 0.08 eV lower. Among the states within 0.1 eV of the edge, that vertical distance falls to zero.", "The gap of these bands, 0.50 eV, is well under HSE06's, 1.75, so their edges may be other states than the real ones, or have other shapes.", "The real crystal may be a metal, without these band edges.", "The magnetic cell is twice as large as the crystal's primitive cell. That folds the bands, so the next band can be the same one, brought from another wavevector."]}, "run_times": {"this_property": ["r²SCAN+rVV10 single point with band energies, 6 runs (22 atoms, 72 k-points, spin-polarised): from 65 s (bands at 1 k-point) to 9.0 min (bands at 320 k-points) on 16 vCPUs (Intel Xeon), summing to 27 min.", "BoltzTraP2, band interpolation and Boltzmann transport (22 atoms, 8 bands, 437 irreducible k-points): 3 s on 4 vCPUs (Intel Xeon).", "Together these used 7.2 vCPU-hours."]}}